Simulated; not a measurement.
{"formula": "LaCrSe3", "space_group": "Pnma", "property": "band gap and magnetic moments under pressure", "method": {"name": "r²SCAN, from cells of slightly less and more volume with the shape and atoms relaxed, at 0 K", "program": "dft", "known_error": "In our tests of r²SCAN on nine mostly stiff crystals without moments, the gap's dE/d ln V was on average 1.0 eV from the measured one and its dE/dP 7 meV per GPa, though a soft crystal's error per GPa can be many times that, and those tests say nothing of a magnet's slopes."}, "notes": ["The remaining notes are on the crystal's structure and ground state.", "r²SCAN can choose the wrong magnetic order, or give one to a crystal that really has none."], "caution": "The crystal's structure or ground state is in some doubt; see the notes after the results.", "structure": {"cell": {"a": 8.256, "b": 3.997, "c": 13.824}, "sites": [["La", "4c", 0.091, 0.25, 0.1717], ["Cr", "4c", 0.3394, 0.25, 0.9482], ["Se", "4c", 0.1931, 0.25, 0.788], ["Se", "4c", 0.3396, 0.25, 0.5054], ["Se", "4c", 0.487, 0.25, 0.1066]], "relaxed_in": "r²SCAN", "starting_structure": "a calculated one from the Materials Project"}, "values": {"gap_slope_with_pressure_meV_per_GPa": -18.3, "gap_slope_with_log_volume_eV": 1.37, "least_direct_gap_slope_with_log_volume_eV": 1.37, "log_moment_slope_with_log_volume": 0.42, "hydrostatic_bulk_modulus_GPa": 74.6}, "ground_state": {"method": "r²SCAN", "program": "dft", "energy_above_hull_meV_per_atom": 0, "band_gap_eV": 0.34, "magnetic_order": "antiferromagnetic"}, "notes_on_the_results": {"notes": ["With 1% less and more volume (steps of 0.01 in ln V), and the shape and atoms relaxed, in the same magnetic order, the pressure changes by +0.77 and −0.73 GPa, which is a bulk modulus of 74.6 GPa. Each 1% of volume changes a by 0.45%, b by 0.28% and c by 0.27%.", "The r²SCAN gap changes by −14 meV when squeezed and by +13 meV when stretched, so dE/d ln V is 1.37 eV and dE/dP is −18.3 meV per GPa.", "The gap stays direct, so the least direct gap has nearly the same slope.", "The integral of the spin density's size, which is 0.73 μB per atom, changes by −0.42% when squeezed and by +0.42% when stretched, so d ln m/d ln V is 0.42.", "The remaining notes are on the crystal's structure and ground state.", "Without a U, the gap in r²SCAN of a compound with moments on an open d shell can be several times too narrow."]}, "run_times": {"this_property": ["r²SCAN relaxation in a fixed cell, 9 runs (40 atoms, 48 k-points, spin-polarised): from 74 s (1 step) to 2.5 min (4 steps) on 16 vCPUs (AMD EPYC), summing to 17 min.", "r²SCAN single point with band energies, 3 runs (40 atoms, 48 k-points, bands at 34 k-points, spin-polarised): 90 s to 1.9 min each on 16 vCPUs (AMD EPYC), summing to 5.4 min.", "Together these used 5.9 vCPU-hours."]}}